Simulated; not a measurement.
{"formula": "AgCuGa2Se4", "space_group": "I-4", "property": "Seebeck coefficient against doping and temperature", "of": {"carriers": "electrons"}, "method": {"name": "Boltzmann equation at a constant relaxation time, on r²SCAN's bands with spin–orbit coupling", "program": "The DFT code and BoltzTraP2 26.3.1", "known_error": "In our tests on 18 doped crystals with gaps under 1 eV in r²SCAN, it missed 76 measured coefficients by 24 μV/K in the median, and nine in ten by under 100."}, "notes": ["BoltzTraP2 interpolated the bands from 198 k-points that symmetry leaves distinct, and misses further points near the edges by about 2 meV.", "The undoped values hang on the gap, and the coefficient above all on the assumption that electrons and holes have the same relaxation time. At 300 and 600 K they hold only for a perfect crystal, since a real one's defects can outnumber so few carriers. At 300 K the coefficient can be tens of μV/K off, since the sums count no state over 18 kT from the Fermi level.", "Each mass is that of one parabolic band with as many electrons and the same conductivity or Seebeck coefficient. Those are of the electrons alone, and count the undoped crystal's own among them.", "The values without an axis are for grains of all orientations side by side.", "While one sign of carrier conducts, the coefficient depends on how the relaxation time changes with energy, and not on its length. The second set of values has scattering in proportion to the density of states, which in doped crystals missed measurements by more, nearly always falling short, and sometimes had the wrong sign.", "The highest power factor is sought among the dopings of 10¹⁷ to 10²¹ per cm³ that give the coefficient the carriers' own sign, and leave the Fermi level within 0.5 eV of the gap.", "Doping only moves the Fermi level in the static crystal's bands, which is crude at 10²¹ per cm³. Phonon drag and polarons are left out, and whether the crystal can be so doped or so heated isn't calculated.", "The remaining notes are on the crystal's structure and ground state.", "r²SCAN puts Cu's and Ag's filled d levels too high, so such a compound's gap is typically 0.6 to 1.1 eV too narrow, and can close."], "caution": "Some of these results are doubtful; see the notes after them.", "structure": {"cell": {"a": 5.785, "c": 11.144}, "sites": [["Ag", "2a", 0, 0, 0], ["Cu", "2c", 0, 0.5, 0.25], ["Ga", "2b", 0, 0, 0.5], ["Ga", "2d", 0, 0.5, 0.75], ["Se", "8g", 0.2352, 0.2361, 0.3682]], "relaxed_in": "r²SCAN", "starting_structure": "a calculated one from the Materials Project"}, "values": {"net_doping_per_cm3": [1e+18, 1e+19, 1e+20, 1e+21], "seebeck_coefficient_microvolt_per_K": {"300 K": [-188, -62, null, null], "600 K": [-280, -119, null, null], "900 K": [-270, -165, -64, null]}, "seebeck_coefficient_with_scattering_by_density_of_states_microvolt_per_K": {"300 K": [-134, -25, null, null], "600 K": [-214, -60, null, null], "900 K": [-234, -94, 0, null]}, "seebeck_coefficient_by_axis_microvolt_per_K": {"a": {"300 K": [-189, -63, null, null], "600 K": [-281, -120, null, null], "900 K": [-272, -166, -64, null]}, "c": {"300 K": [-187, -61, null, null], "600 K": [-278, -118, null, null], "900 K": [-267, -164, -62, null]}}, "conductivity_over_relaxation_time_1e18_per_ohm_m_s": {"300 K": [0.29, 2.3, null, null], "600 K": [0.25, 2.1, null, null], "900 K": [0.34, 1.9, 12, null]}, "conductivity_over_relaxation_time_by_axis_1e18_per_ohm_m_s": {"a": {"300 K": [0.28, 2.2, null, null], "600 K": [0.24, 2.1, null, null], "900 K": [0.33, 1.9, 12, null]}, "c": {"300 K": [0.31, 2.4, null, null], "600 K": [0.27, 2.2, null, null], "900 K": [0.36, 2.0, 12, null]}}, "undoped_seebeck_coefficient_microvolt_per_K": {"300 K": -698, "600 K": -366, "900 K": -247}, "undoped_seebeck_coefficient_with_scattering_by_density_of_states_microvolt_per_K": {"300 K": -913, "600 K": -441, "900 K": -276}, "undoped_seebeck_coefficient_by_axis_microvolt_per_K": {"a": {"300 K": -752, "600 K": -373, "900 K": -249}, "c": {"300 K": -610, "600 K": -355, "900 K": -244}}, "undoped_conductivity_over_relaxation_time_1e18_per_ohm_m_s": {"300 K": 2.7e-05, "600 K": 0.018, "900 K": 0.22}, "undoped_conductivity_over_relaxation_time_by_axis_1e18_per_ohm_m_s": {"a": {"300 K": 2.5e-05, "600 K": 0.018, "900 K": 0.21}, "c": {"300 K": 3.1e-05, "600 K": 0.02, "900 K": 0.23}}, "undoped_carriers_of_each_sign_per_cm3": {"300 K": 78000000000000.0, "600 K": 6.4e+16, "900 K": 8.9e+17}, "fermi_level_above_the_conduction_band_bottom_eV": {"300 K": [0.02, 0.16, null, null], "600 K": [-0.03, 0.14, null, null], "900 K": [-0.07, 0.11, 0.5, null]}, "conductivity_mass_in_electron_masses": {"300 K": [0.098, 0.12, null, null], "600 K": [0.11, 0.13, null, null], "900 K": [0.13, 0.15, 0.24, null]}, "seebeck_mass_in_electron_masses": {"300 K": [0.087, 0.099, null, null], "600 K": [0.094, 0.1, null, null], "900 K": [0.1, 0.11, 0.16, null]}, "highest_power_factor_over_relaxation_time_1e10_W_per_m_K2_s": {"300 K": 1.1, "600 K": 3.0, "900 K": 5.5}, "doping_at_that_power_factor_per_cm3": {"300 K": 2e+18, "600 K": 8e+18, "900 K": 2e+19}, "seebeck_coefficient_at_that_power_factor_microvolt_per_K": {"300 K": -136, "600 K": -134, "900 K": -130}, "gap_of_these_bands_eV": 0.55}, "ground_state": {"method": "r²SCAN", "program": "dft", "energy_above_hull_meV_per_atom": 11, "magnetic_order": "none"}, "notes_on_the_results": {"notes": ["The undoped crystal's own electrons and holes change the coefficient by 10 μV/K or more up to 10¹⁸ per cm³ at 900 K, and the second set's often at heavier doping and lower temperature too. Those values hang on the gap, and on giving electrons and holes the same relaxation time. r²SCAN usually makes a gap too narrow. HSE06 gives these bands a gap of 1.28 eV.", "The bands have a gap of 0.55 eV, against a gap of 0.58 eV without spin–orbit coupling.", "Within 0.3 eV of their bottom, the conduction bands have minima at Γ (one valley).", "A null Seebeck coefficient at one doping is where the Fermi level would lie over 0.5 eV beyond the gap, which wasn't calculated."]}, "run_times": {"this_property": ["r²SCAN+SOC single point with band energies, 4 runs (8 atoms, 5×5×5 k-mesh): from 19 s (bands at 21 k-points) to 38 s (bands at 88 k-points) on 16 vCPUs (AMD EPYC), summing to 1.9 min.", "BoltzTraP2, band interpolation and Boltzmann transport (8 atoms, 12 bands, 198 irreducible k-points): 12 s on 4 vCPUs (AMD EPYC).", "BoltzTraP2, band interpolation and search for valleys (8 atoms, 12 bands, 198 irreducible k-points): 10 s on 4 vCPUs (AMD EPYC).", "Together these used 31 vCPU-minutes."]}}